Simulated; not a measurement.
{"formula": "RaGd2CoO5", "space_group": "Immm", "property": "relaxed structure and formation energy", "method": {"name": "r²SCAN+U (U = 2.3 eV on Co)", "program": "dft", "known_error": "On oxides and halides with a U in our tests, it missed measured formation enthalpies by 0.03 eV per atom and volumes by 1% on average."}, "notes": ["DFT took every step of the relaxation. No distortion of lower symmetry was looked for, except any that an order of spins or orbitals brings, so the crystal may be unstable against one.", "The values with spin–orbit coupling rest on a further run, with no atom moved and the spins started along c. All the others leave it out.", "The hull is built from a list of measured and predicted phases of these elements, in the same method. Most of those were relaxed by a learned potential and then loosely by DFT, which in a few left the potential's cell as it was.", "The energies of the metals with a U, and of O₂, F₂ and Cl₂, each have a shift that is fitted to measured formation enthalpies.", "A label such as O1 counts that element's sites, in the structure's order.", "The formation energy is relative to bcc Ra, ferromagnetic hcp Gd, Co's fitted energy and O₂'s fitted energy.", "Our list of phases has no other structure of this formula, so none was compared.", "Nearly all the compounds of Ra from which the hull is built are copies of like elements' compounds, so a missing competing phase is likelier than usual.", "Radium has no stable isotope, so this crystal is radioactive.", "Its gap is called direct or indirect in the zone of the magnetic cell, which is twice as large as the crystal's primitive cell and folds its bands.", "In our tests on oxides, the gap in r²SCAN with a U missed measured ones by 0.5 eV on average, and was about as often too wide as too narrow.", "r²SCAN+U can choose the wrong magnetic order, or give one to a crystal that really has none."], "caution": "Some of these results are doubtful; see the notes after them.", "values": {"formation_energy_eV_per_atom": -3.033, "energy_above_hull_meV_per_atom": 0, "band_gap_eV": 2.66, "gap_is_direct": true, "least_direct_gap_eV": 2.66, "density_g_per_cm3": 8.63, "volume_Å3_per_atom": 14.52, "magnetic_order": "antiferromagnetic", "kind_of_order_is_decided_in_this_method": true, "net_moment_μB_per_formula_unit": 0.0, "formation_energy_with_spin_orbit_eV_per_atom": -3.032, "band_gap_with_spin_orbit_eV": 2.67, "dimensions_of_bonding": 3, "is_polar": false, "nearest_neighbours_Å": {"Co–O": 1.9, "Gd–O": 2.29, "Ra–O": 2.95}, "neighbours": {"Ra": "10 O (2 at 2.95 and 8 at 3.01 Å)", "Gd": "7 O (2 at 2.29, 1 at 2.38 and 4 at 2.45 Å)", "Co": "6 O (2 at 1.90 and 4 at 2.25 Å, the nearest two 180° apart) [CoO₆ octahedron, uneven bonds, angles 78 to 102°]", "O1": "2 Co at 1.90 Å (180° apart), 2 Gd at 2.38 Å and 2 Ra at 2.95 Å", "O2": "1 Co at 2.25 Å, 3 Gd (1 at 2.29 and 2 at 2.45 Å) and 2 Ra at 3.01 Å"}, "shortest_distances_of_other_pairs_Å": {"Gd–Co": 3.04, "Ra–Co": 3.51, "Gd–Gd": 3.67, "Ra–Gd": 3.79, "Ra–Ra": 3.8, "Co–Co": 3.8}, "lowest_mixture_of_other_formulas": [{"formula": "Ra5Gd8Co4O21", "space_group": "I4/m", "share_of_atoms": 0.844, "formation_energy_eV_per_atom": -3.014, "structure_is_by_analogy": true}, {"formula": "Gd2O3", "space_group": "Ia-3", "share_of_atoms": 0.111, "formation_energy_eV_per_atom": -3.81, "structure_is_from": "the Materials Project"}, {"formula": "CoO", "space_group": "P6_3mc", "share_of_atoms": 0.044, "formation_energy_eV_per_atom": -1.233, "structure_is_from": "the Materials Project"}], "energy_above_that_mixture_meV_per_atom": -9}, "structure": {"cell": {"a": 3.804, "b": 5.901, "c": 11.647}, "sites": [["Ra", "2a", 0, 0, 0], ["Gd", "4j", 0.5, 0, 0.2959], ["Co", "2c", 0.5, 0.5, 0], ["O", "2d", 0.5, 0, 0.5], ["O", "8l", 0, 0.2389, 0.3496]], "relaxed_in": "r²SCAN+U (U = 2.3 eV on Co)", "before_relaxation": {"source": "a guess, made by putting other elements into another crystal's structure, with its cell estimated from like compounds, by learned potentials and a fit to DFT's volumes", "space_group": "Immm", "cell": {"a": 3.809, "b": 5.913, "c": 11.667}, "sites": [["Ra", "2a", 0, 0, 0], ["Gd", "4j", 0.5, 0, 0.2965], ["Co", "2c", 0.5, 0.5, 0], ["O", "2d", 0.5, 0, 0.5], ["O", "8l", 0, 0.2425, 0.3514]]}}, "notes_on_the_results": {"notes": ["Through its 10 O, Ra shares faces with 2 Ra, 4 Gd and 4 Co, edges with 4 Gd, and corners with 2 Ra and 8 Gd. Through its 7 O, Gd shares faces with 2 Ra and 2 Co, edges with 2 Ra and 6 Gd, and corners with 4 Ra, 1 Gd and 2 Co. Through its 6 O, Co shares faces with 4 Ra and 4 Gd, and corners with 4 Gd and 2 Co (Co–O–Co 180°).", "The CoO in the mixture lies 4 meV per atom below its usual form, which is in space group Fm-3m (COD 1533087).", "The relaxed crystal is itself among the listed phases, one built by analogy with a form of BaGd₂CoO₅.", "Occupations of the d shells' natural orbitals, out of 1 for each spin, with U = 2.3 eV on Co: Co, majority 1.00 × 2, 0.99 × 2, 0.98 and minority 0.98 × 2, 0.18, 0.10, 0.08.", "The electrons with a U may settle in several states, and this is the lowest that a search found in this cell."]}, "run_times": {"relaxation_and_ground_state": ["r²SCAN+U single point, 19 runs (spin-polarised): from 27 s (9 atoms, 64 k-points, light settings) to 2.1 min (9 atoms, 400 k-points) on 4 vCPUs (Intel Xeon), summing to 18 min.", "r²SCAN+U single point, 2 runs (18 atoms, spin-polarised): 10 s (32 k-points, light settings) and 68 s (200 k-points) on 16 vCPUs (Intel Xeon).", "r²SCAN+U search for the lowest filling of the orbitals, 2 runs (spin-polarised, light settings): 25 s (18 atoms, 15 k-points) and 71 s (9 atoms, 32 k-points) on 4 vCPUs (Intel Xeon).", "r²SCAN+U relaxation (9 atoms, 64 k-points, spin-polarised, 6 steps): 1.8 min on 4 vCPUs (Intel Xeon).", "r²SCAN+U relaxation (18 atoms, 200 k-points, spin-polarised, 6 steps): 6.9 min on 16 vCPUs (Intel Xeon).", "r²SCAN+U single point with band energies, 3 runs (18 atoms, 200 k-points, spin-polarised): from 37 s (bands at 15 k-points) to 2.0 min (bands at 106 k-points) on 16 vCPUs (Intel Xeon), summing to 3.4 min.", "r²SCAN+U single point with band energies (18 atoms, 30 k-points, bands at 10 k-points, spin-polarised): 49 s on 4 vCPUs (Intel Xeon).", "r²SCAN+U+SOC single point with band energies (18 atoms, 30 k-points, bands at 10 k-points): 2.8 min on 16 vCPUs (Intel Xeon).", "Together these used 5.3 vCPU-hours."]}}